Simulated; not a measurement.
{"formula": "TlAgCd2Cl8", "space_group": "P2/m", "property": "orbital make-up of the electronic states", "method": {"name": "r²SCAN+rVV10, with Löwdin's projections of the states", "program": "our DFT code", "known_error": "In our tests on 61 crystals, our DFT code and VASP agreed within 0.05 eV on a centre and 1 point on a share nine times in ten, but another choice of orbitals often changes a share by 10 to 60% of itself, and typically moves a centre by 0.1 eV, or by 0.3 for an early metal's d and 0.7 for a metal's p."}, "notes": ["Our DFT code projects the states on free atoms' orbitals, made orthogonal by Löwdin's method, and our own script averages over energy, so counts and shares are approximate.", "A shell's centre is the mean energy of the middle 80% of its filled states, over all its element's atoms, and its marks are the means around their 10% and 90% points. Its count includes its share of the bonds, so a formally empty shell has one too.", "In our tests against measurement (in arXiv:1505.05245 and arXiv:2007.11150), r²SCAN put the d states of Zn and Cd 1.6 to 3.2 eV too high.", "Energies are from the valence-band top, and states are counted down to −12 eV, or −17 for Tl 6s, Tl 6p, Cd 4d and Cl 3p. A shell may have gaps between its marks, so its centre is a mean and needn't be a level. Weight in a distant band can pull a mark far out, and the centre too.", "The shares of the highest filled and the lowest empty state are means over any states that are degenerate with them. Those within 0.3 eV can differ, since a flatter band nearby can outweigh that state.", "The rest of the states lies in shells that aren't named, such as most elements' outer s, or in no orbital, as between the atoms. Most metals' empty p shells aren't projected on, so their neighbours' counts and shares take in part of that weight.", "These states are calculated without spin–orbit coupling, which would split Tl 6p.", "The remaining notes are on the crystal's structure and ground state.", "r²SCAN+rVV10 puts Cu's and Ag's filled d levels too high, so such a compound's gap is typically 1 to 2 eV too narrow, and can close."], "values": {"filled_shells": {"Tl 6s": {"electrons_per_atom": 1.1, "centre_eV": -7.13, "lower_mark_eV": -13.9, "upper_mark_eV": -5.0}, "Tl 6p": {"electrons_per_atom": 1.3, "centre_eV": null, "lower_mark_eV": null, "upper_mark_eV": -2.9}, "Ag 4d": {"electrons_per_atom": 9.9, "centre_eV": -1.63, "lower_mark_eV": -3.4, "upper_mark_eV": -0.2}, "Cd 4d": {"electrons_per_atom": 10.0, "centre_eV": -7.74, "lower_mark_eV": -8.0, "upper_mark_eV": -7.2}, "Cl 3p": {"electrons_per_atom": 5.5, "centre_eV": -2.7, "lower_mark_eV": -4.7, "upper_mark_eV": -1.3}}, "shares_within_0.3_eV_of_the_valence_band_top_percent": {"Ag 4d": 52, "Cl 3p": 45, "Cd 4d": 1, "the rest": 2}, "shares_within_0.3_eV_of_the_conduction_band_bottom_percent": {"Cl 3p": 42, "Tl 6s": 37, "Ag 4d": 2, "the rest": 19}, "shares_of_the_highest_filled_state_percent": {"Cl 3p": 49, "Ag 4d": 49, "Cd 4d": 1, "the rest": 1}, "shares_of_the_lowest_empty_state_percent": {"Cl 3p": 37, "Tl 6s": 34, "Ag 4d": 3, "the rest": 26}}, "structure": {"cell": {"a": 5.993, "b": 7.779, "c": 6.391, "beta": 90.41}, "sites": [["Tl", "1a", 0, 0, 0], ["Ag", "1b", 0, 0.5, 0], ["Cd", "2l", 0.5, 0.2556, 0.5], ["Cl", "2m", 0.2565, 0, 0.649], ["Cl", "2n", 0.264, 0.5, 0.6542], ["Cl", "4o", 0.2464, 0.2399, 0.1529]], "relaxed_in": "r²SCAN+rVV10", "starting_structure": "a calculated one from the Alexandria database"}, "ground_state": {"method": "r²SCAN+rVV10", "program": "our DFT code", "energy_above_hull_meV_per_atom": 26, "magnetic_order": "none"}, "notes_on_the_results": {"notes": ["Part of Tl 6p lies far down, among the s bands, which pull its lower mark down to −15.3 eV, and can pull its centre too, which comes out at −8.39 eV, so neither is given as a value."]}, "run_times": {"this_property": ["Our DFT code, r²SCAN+rVV10 single point with density of states (12 atoms, 100 k-points, 630-point k-mesh for the density of states): 18 s on 16 vCPUs (AMD EPYC)."]}}